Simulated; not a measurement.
{"formula": "Ca2MgFe(CO3)4", "space_group": "P-1", "property": "lattice thermal conductivity", "of": {"temperature_K": 300}, "method": {"name": "the phonons' Boltzmann equation with three-phonon, four-phonon and isotope scattering but none by spins, and wave-like tunnelling between branches, on forces from r²SCAN+U", "program": "The DFT code, phono3py 4.13 and FourPhonon 1.3, with our own scripts for the force constants", "known_error": "In our test of r²SCAN near 300 K on 44 crystals that are bonded in three dimensions, it lay typically 13% above single crystals' measured values and 50% above polycrystals', and one in ten was off by a factor of 2. None of those was a metal or a magnet, or held hydrogen."}, "notes": ["Ca and Mg are ordered here on sites with like surroundings, over which a real sample may mix them at random. The conductivity is the ordered model's. Scattering by disorder is left out, so the disordered alloy's may be several times lower, above all where it mixes unlike masses.", "The conductivity is a mean over directions, for the perfect lattice as it is at 0 K, whether or not that survives to this temperature.", "The force constants were fitted to the forces in 142 randomly displaced supercells, with Born charges found by perturbation theory with PBEsol+U, on the crystal as relaxed in that, with a U of 3.5 eV on Fe.", "The forces are those of the ferromagnetic state that was calculated, at 0 K. Heat that the spins carry is left out, and so is their scattering of phonons. That scattering would lower the lattice's part, above all where the spins are disordered. In our test at 300 K, MnF₂, MnO and MnTe, and NiO and Fe₂O₃ with a U, came out at 0.7 to 1.4 times their measured conductivities, but Cr₂O₃ at 3.4 times.", "The strongest bonds set the cubic forces' share, which says little of a loosely held atom.", "The carriers' medians are weighted by the heat that each mode carries, and that of the free path needn't be the product of the other two. These medians follow whichever modes still carry the heat, so more scattering can raise them.", "Branches are counted from the lowest at each wavevector.", "The phonons' mesh has 315 wavevectors, and a listed mode's share of the heat is that of all its equivalent wavevectors together. The modes nearest Γ also stand for the longer waves that the mesh misses, so their shares, and those of the lowest frequencies, depend on the mesh. The four-phonon rates are sampled at random, so the lifetime and share of a mode that is scattered mostly that way can be far off.", "Tunnelling between branches is in the conductivity, and is left out of the shares of the heat and of the medians.", "An element's sites are numbered in the order in which the structure lists them.", "The heat capacity and the diffusivity too are the vibrations' alone.", "Wavevectors q are in the reciprocal axes of the conventional cell.", "The remaining notes are on the crystal's structure and ground state.", "In our tests on oxides, the gap in r²SCAN with a U missed measured ones by 0.5 eV on average, and was about as often too wide as too narrow.", "r²SCAN+U can choose the wrong magnetic order, or give one to a crystal that really has none."], "caution": "Some of these results are doubtful; see the notes after them.", "structure": {"cell": {"a": 4.834, "b": 6.027, "c": 7.738, "alpha": 106.51, "beta": 90.07, "gamma": 90.61}, "sites": [["Ca", "1a", 0, 0, 0], ["Ca", "1h", 0.5, 0.5, 0.5], ["Mg", "1b", 0, 0, 0.5], ["Fe", "1e", 0.5, 0.5, 0], ["C", "2i", 0.0019, 0.4863, 0.755], ["C", "2i", 0.5004, 0.0125, 0.7413], ["O", "2i", 0.1137, 0.3449, 0.6172], ["O", "2i", 0.1543, 0.6169, 0.8805], ["O", "2i", 0.2355, 0.0032, 0.2737], ["O", "2i", 0.2624, 0.4963, 0.2351], ["O", "2i", 0.342, 0.8876, 0.6172], ["O", "2i", 0.3928, 0.1472, 0.8848]], "relaxed_in": "r²SCAN+U (U = 2.5 eV on Fe)", "starting_structure": "a calculated one from the Materials Project"}, "values": {"conductivity_W_per_m_K": 4.1, "conductivity_by_axis_W_per_m_K": {"a": 4.4, "b": 3.8, "c": 3.8}, "principal_conductivities_W_per_m_K": [3.6, 4.1, 4.5], "isotopically_pure_conductivity_W_per_m_K": 4.1, "conductivity_in_100_nm_grains_W_per_m_K": 3.4, "conductivity_by_axis_within_one_100_nm_grain_W_per_m_K": {"a": 3.7, "b": 3.1, "c": 3.2}, "frequency_below_which_heat_is_carried_in_100_nm_grains_cm-1": {"50%": 86, "90%": 211}, "percent_of_heat_by_the_lowest_three_branches_in_100_nm_grains": 60, "lattice_thermal_diffusivity_mm2_per_s": 1.7, "isochoric_heat_capacity_MJ_per_m3_K": 2.4, "heat_carriers": {"median_free_path_nm": 15, "median_speed_km_per_s": 3.6, "median_lifetime_ps": 3.6, "percent_of_heat_capacity_that_carries_half_the_heat": 1.1}, "frequency_below_which_heat_is_carried_cm-1": {"50%": 76, "90%": 194}, "percent_of_heat_by_frequency_cm-1": {"0 to 50": 24, "50 to 100": 42, "100 to 150": 16, "150 to 200": 8, "200 to 250": 4, "250 to 300": 3, "over 300": 2}, "percent_of_heat_by_branch": {"1": 23, "2": 25, "3": 18, "4": 7, "5": 3, "6": 2, "7 to 60": 20}, "modes_that_carry_the_most_heat": [{"branch": 3, "at": "q = (0, 0, 1/5)", "equivalent_wavevectors": 2, "frequency_cm-1": 63, "speed_km_per_s": 7.3, "lifetime_ps": 8.7, "percent_of_heat": 3.1}, {"branch": 2, "at": "q = (0, 1/7, 0)", "equivalent_wavevectors": 2, "frequency_cm-1": 29, "speed_km_per_s": 4.0, "lifetime_ps": 31, "percent_of_heat": 3.0}, {"branch": 3, "at": "q = (1/9, 0, 0)", "equivalent_wavevectors": 2, "frequency_cm-1": 60, "speed_km_per_s": 7.6, "lifetime_ps": 8.4, "percent_of_heat": 2.8}, {"branch": 3, "at": "q = (0, 1/7, −1/5)", "equivalent_wavevectors": 2, "frequency_cm-1": 63, "speed_km_per_s": 6.0, "lifetime_ps": 12, "percent_of_heat": 2.7}, {"branch": 3, "at": "q = (0, 1/7, 0)", "equivalent_wavevectors": 2, "frequency_cm-1": 63, "speed_km_per_s": 7.6, "lifetime_ps": 5.6, "percent_of_heat": 2.0}, {"branch": 1, "at": "q = (0, 1/7, 0)", "equivalent_wavevectors": 2, "frequency_cm-1": 24, "speed_km_per_s": 3.6, "lifetime_ps": 24, "percent_of_heat": 2.0}, {"branch": 2, "at": "q = (1/9, 0, 0)", "equivalent_wavevectors": 2, "frequency_cm-1": 35, "speed_km_per_s": 5.0, "lifetime_ps": 12, "percent_of_heat": 1.8}, {"branch": 1, "at": "q = (1/9, −1/7, 1/5)", "equivalent_wavevectors": 2, "frequency_cm-1": 37, "speed_km_per_s": 4.9, "lifetime_ps": 12, "percent_of_heat": 1.5}], "heat_capacity_weighted_anharmonic_linewidth_percent_of_frequency": 2.4, "cubic_forces_at_classical_thermal_displacements_percent_of_harmonic": 13, "four_phonon_percent_of_heat_carrying_phonons_scattering": 18, "tunnelling_percent_of_conductivity": 14}, "ground_state": {"method": "r²SCAN+U", "program": "dft", "energy_above_hull_meV_per_atom": 1, "magnetic_order": "ferromagnetic", "kind_of_order_is_decided_in_this_method": false}, "notes_on_the_results": {"notes": ["Those differ slightly, which adds to the error of any difference between the runs, and can by itself fail a check.", "The direction of the lowest principal value lies 34° from b.", "The conductivity would be 20% higher without four-phonon scattering, and unchanged in the relaxation-time approximation.", "Our own correction for the longest sound waves, which phono3py's mesh samples poorly, gives 13% of the conductivity.", "The grains' walls are taken to scatter every phonon. The conductivity in grains includes 0.57 W/(m K) of tunnelling, which was calculated again with the walls' scattering added to the modes' widths. The values by axis within one grain include tunnelling.", "Tunnelling isn't calculated again for the mean values without four-phonon scattering and with one isotope of each element, but is held at 0.56 W/(m K).", "By the fitted force constants, the lowest optical mode at Γ is 71 cm⁻¹, with 42% of its kinetic energy on O (12% on O2 and 11% on O5), 31% on Ca (18% on Ca1 and 13% on Ca2) and 15% on Fe; and the lowest mode of the waves that double the cell, at q = (1/2, 1/2, 0), is 71 cm⁻¹, with 42% of its kinetic energy on O (13% on O1 and 10% on O6), 32% on Ca (19% on Ca2 and 13% on Ca1) and 15% on Fe. A mode can be low because its atoms are heavy, so these shares needn't show which atom is held most loosely.", "A separate calculation of its harmonic spectrum, by frozen waves, found no imaginary mode at its own wavevectors.", "The remaining notes are on the crystal's structure and ground state.", "The magnetic order is undecided, since the lowest states are too close to rank with confidence.", "The gap depends on the order: in r²SCAN+U and on the same k-points, another state, with opposed spins and no net moment, has a gap that is 0.09 eV wider."]}, "run_times": {"this_property": ["Drawing of randomly displaced supercells: 4 s on 4 vCPUs (AMD EPYC).", "r²SCAN+U single point, 142 runs (spin-polarised): from 17 s (60 atoms, 4 k-points) to 5.3 min (100 atoms, 2×2×2 k-mesh) on 16 vCPUs (AMD EPYC), summing to 3.3 h.", "r²SCAN+U single point, 4 runs (spin-polarised): from 12 min (80 atoms, 4 k-points) to 27 min (80 atoms, 2×2×2 k-mesh) on 16 vCPUs (AMD EPYC), summing to 66 min.", "PBEsol+U single point, 4 runs (20 atoms, spin-polarised): from 12 s (24 k-points, light settings) to 29 s (48 k-points) on 4 vCPUs (AMD EPYC), summing to 78 s.", "PBEsol+U single point (20 atoms, 192 k-points, spin-polarised): 24 s on 16 vCPUs (AMD EPYC).", "PBEsol+U search for the lowest filling of the orbitals, 2 runs (20 atoms, 18 k-points, spin-polarised, light settings): 13 to 18 s each on 4 vCPUs (AMD EPYC).", "PBEsol+U relaxation (20 atoms, 48 k-points, spin-polarised, 6 steps): 16 s on 16 vCPUs (AMD EPYC).", "PBEsol+U single point with band energies, 3 runs (20 atoms, 192 k-points, spin-polarised): from 23 s (bands at 54 k-points) to 32 s (bands at 188 k-points) on 16 vCPUs (AMD EPYC), summing to 79 s.", "PBEsol+U DFPT permittivity and Born charges with their ground state (20 atoms, 48 k-points, further k-points of its own for the field's response, spin-polarised): 2.0 min on 16 vCPUs (AMD EPYC).", "phono3py and FourPhonon, phonon Boltzmann transport with three-phonon scattering and randomly sampled four-phonon processes, after a fit of force constants to given forces (20 atoms, 315 three-phonon q-points): 13 min on 16 vCPUs (AMD EPYC).", "Together these used 75 vCPU-hours."]}}